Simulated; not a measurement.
{"formula": "Zr2Ir2Sn", "space_group": "P4/mbm", "property": "optical response and colour of a metal", "method": {"name": "r²SCAN", "program": "dft", "known_error": "In our tests on 21 metals, its reflectance near 633 nm missed the measured one by 4 percentage points in the median, but by 19 to 28 in copper, TiN and AuAl₂, and in an earlier test by 38 in VN."}, "notes": ["The spectrum is that of independent particles, without local fields or spin–orbit coupling. The free electrons' damping isn't calculated, but taken as 0.1 eV. The transitions between bands are smeared by 0.1 eV, and their lifetimes, which would smooth peaks and dips, are left out.", "A reflectance is a flat surface's at normal incidence, and the colour is that of its mirror reflection in daylight. They and ε are means over polarisations. The film is free-standing and has that mean ε, and the sunlight is AM1.5G. The sphere is far smaller than the wavelength, and a value for a range is a mean over photon energy. The dip is the lowest clear local minimum from 390 to 750 nm, and its place is only rough.", "The lowest plasmon is taken as the first energy at which ε₁ rises through zero with an ε₂ under 2, or under 5 if that zero is sharp. The strongest peak of energy loss can lie far higher. Over 8 eV ε₁ often grazes zero, so the plasmon can be many eV wide, and another zero could have counted. Its energy hasn't been tested against measurement."], "values": {"unscreened_plasma_energy_of_free_electrons_eV": 3.12, "least_unscreened_plasma_energy_over_polarisations_eV": 2.83, "polarisation_of_plasmon_and_onset": "along c", "lowest_plasmon_eV": 15.37, "interband_onset_eV": null, "reflectance_percent": {"450 nm": 49, "550 nm": 52, "633 nm": 52, "650 nm": 52}, "permittivity_at_633_nm": {"ε1": 5.0, "ε2": 20}, "dip_in_reflectance": {"wavelength_nm": 460, "reflectance_percent": 49}, "interband_ε2": {"0.5 eV": 60, "0.75 eV": 72, "1 eV": 57, "1.25 eV": 45, "1.5 eV": 29, "2 eV": 20, "3 eV": 21, "5 eV": 14}, "colour_CIELAB": {"L*": 77, "a*": 0, "b*": 2, "C*": 2}, "sunlight_absorbed_by_an_opaque_piece_percent": 41, "daylight_through_a_10_nm_film_percent": 21, "width_of_hyperbolic_range_eV": 0.0, "absorption_of_a_small_sphere_in_water_um2_per_um3": {"400 to 700 nm": 11, "700 to 1350 nm": 4.4}, "mean_interband_ε2_from_800_to_2500_nm": 55}, "structure": {"cell": {"a": 7.717, "c": 3.19}, "sites": [["Zr", "4g", 0.1637, 0.6637, 0], ["Ir", "4h", 0.3689, 0.8689, 0.5], ["Sn", "2b", 0, 0, 0.5]], "relaxed_in": "r²SCAN", "starting_structure": "a calculated one from the Alexandria database"}, "ground_state": {"method": "r²SCAN", "program": "dft", "energy_above_hull_meV_per_atom": 62, "magnetic_order": "none"}, "notes_on_the_results": {"notes": ["The free electrons' plasma energy is 3.12 eV (2.8 across c and 3.6 along c). The plasmon is given for light polarised along c, where the crystal conducts best. That polarisation's ε₁ first rises through zero at 0.80 eV, but with an ε₂ of 54 that is too damped to count as a plasmon. The lowest zero that is sharp, or has little loss, is the plasmon at 15.37 eV.", "Up to 8 eV, the mean ε₂ of the transitions between bands has a local peak of 88 at 0.6 eV. For light polarised along c, the ε₂ of the transitions between bands is already over 1 at 0.3 eV, the lowest energy that is looked at, so no onset is given. A clear window, in which it stays under 1 just above the plasmon, is looked for only where the plasmon lies under 5 eV.", "At 633 nm, by axis, ε is 10 + 20i across c and −5.8 + 21i along c. Depending on the polarisation, it reflects 48% across c and 60% along c, a contrast of 12 points.", "The absorption of a small sphere of it in water has no strong, clear peak between 0.5 and 5 eV, but rises to 37 μm² per μm³ by 5 eV. The sphere's plasmon needs ε₁ near −3.5 and a small ε₂.", "From 3.18 eV to 4.20 eV, ε₁ is negative for one polarisation and positive for another, and that is the widest of several such stretches. But to count as hyperbolic it has to be larger in size than ε₂ in both, and no such range is 0.05 eV wide. Within that stretch it comes nearest at 3.54 eV, where ε is 2.4 + 20i across c and −2.2 + 18i along c."]}, "run_times": {"this_property": ["r²SCAN single point with independent-particle optics (10 atoms, 288 k-points, 144-point k-mesh for the optics, 170 bands, k·p interpolation between the k-points): 1.7 min on 4 vCPUs (AMD EPYC)."]}}